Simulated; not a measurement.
{"formula": "Nb3Co4B7", "space_group": "Cmcm", "property": "Bader charges", "method": {"name": "r²SCAN, with Bader's analysis of the density", "program": "our DFT code", "known_error": "In our tests on over 100 crystals, our DFT code's and VASP's mean charges of an element differed by 0.01 e in the median, and by about 0.3 e at most, in perchlorates, where our DFT code's match a calculation with all the electrons."}, "notes": ["Sites are numbered by element in the order of the structure's list, and are given only where an element's atoms differ by 0.05 e or more.", "A Bader charge is not an oxidation state: in a salt it's usually smaller, and in an alloy it also counts how the atoms share the space.", "Our own script averages the atoms' charges, and gives any maximum of the density on a bond between two like atoms of a non-metal or metalloid to those atoms.", "Electrons between the atoms, as in an electride, count as an atom's unless the density has a maximum there.", "The remaining notes are on the crystal's structure and ground state.", "r²SCAN puts the magnetic metals Cr, Fe and Co too low in energy beside many of their compounds, so one that has been made can seem unstable, most of all where that element is among its competing phases."], "caution": "The crystal's structure or ground state is in some doubt; see the notes after the results.", "structure": {"cell": {"a": 3.181, "b": 18.29, "c": 8.842}, "sites": [["Nb", "4c", 0, 0.1985, 0.25], ["Nb", "8f", 0, 0.0808, 0.555], ["Co", "4c", 0, 0.0419, 0.25], ["Co", "4c", 0, 0.3438, 0.25], ["Co", "8f", 0, 0.301, 0.5058], ["B", "4c", 0, 0.4549, 0.25], ["B", "8f", 0, 0.2101, 0.6449], ["B", "8f", 0, 0.3901, 0.6477], ["B", "8f", 0, 0.4845, 0.5933]], "relaxed_in": "r²SCAN", "starting_structure": "a measured one from the Crystallography Open Database"}, "values": {"mean_charges_e": {"Nb": 1.54, "Co": -0.07, "B": -0.62}, "charges_of_unlike_sites_e": {"Co1": 0.21, "Co2": -0.18, "Co3": -0.15, "B1": -0.65, "B2": -0.57, "B3": -0.65, "B4": -0.63}, "mean_basin_volumes_Å3": {"Nb": 11.3, "Co": 9.9, "B": 7.9}}, "ground_state": {"method": "r²SCAN", "program": "our DFT code", "energy_above_hull_meV_per_atom": 7, "magnetic_order": "ferromagnetic", "kind_of_order_is_decided_in_this_method": false}, "notes_on_the_results": {"notes": ["The remaining notes are on the crystal's structure and ground state.", "The magnetic order is undecided, since the lowest states are too close to rank with confidence. DFT often gives a metal weak moments that the real one lacks, so this one's may not be real."]}, "run_times": {"this_property": ["Our DFT code, r²SCAN single point with Bader charges (28 atoms, 400 k-points, spin-polarised): 1.9 min on 16 vCPUs (AMD EPYC)."]}}